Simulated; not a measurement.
{"title": "CH₃F breaking its C–F bond, on bare Rh(111)", "sort": "an etchant's dissociation", "process": "chemical etching, by neutral molecules or atoms in a vacuum, with no ions, light or solvent", "equation": "the surface + CH₃F(g) → CH₃ (on 1 Rh) + F (on 3 Rh)", "notation": "A star marks an atom that is bound to the rest of the solid, a dot a dangling bond, and (g) one molecule or atom in the gas.", "surface": "bare Rh(111).", "molecules": ["CH₃F, fluoromethane"], "series": [{"series": "A molecule breaks one of its bonds on a bare surface (the surface: bare Rh(111))", "what_changes": "the etchant", "here": "CH₃F"}, {"series": "A molecule breaks one of its bonds on a bare surface (the etchant: CH₃F)", "what_changes": "the surface and its site", "here": "bare Rh(111)"}], "method": {"slab": "The slab was cut from the bulk crystal, with 4 atomic layers. The lowest 2 are held at the bulk's places. For this record DFT relaxed all but the 32 held atoms of the slab's 64 (Rh₆₄), in a periodic cell of 10.71 by 10.71 Å at 120° (0.99 nm²) that is 22.5 Å high.", "dft": "Plane-wave PAW DFT, with a cutoff of 570 eV (around which the plane waves fade out), a 3×3 mesh of k-points centred on Γ, Gaussian smearing of 0.2 eV and a dipole correction. Each gas is one molecule in a box, at the same cutoff. Structures were converged on r²SCAN+rVV10's own forces, to 0.03 eV/Å unless a doubt says otherwise, by our optimiser, in which a learned potential only chooses the next point. Each energy is then a single point with a search for lower electronic states, magnetic ones included. That search keeps the metal's magnetic order. The values in rev-vdW-DF2 and RPBE are such single points on r²SCAN+rVV10's structures, and not those methods' own minima or saddles. RPBE has no dispersion term, so can put a state that dispersion binds, as it does a large adsorbed molecule, far too high.", "search": "Paths were searched with the potential PET-MAD (PET-MAD-S 1.6, learned from r²SCAN without spin), with D3(BJ) added. From 2 choices of reacting atoms it relaxed 298 poses with the bonds half made, tried to climb from 27 of them to saddles, and drove the bonds from 78 other starts, and found 4 paths, repeats included. The choices were of these sorts: with only F drawn to Rh; with F drawn to Rh and C to Rh. 2 of the lowest paths were then tried in DFT. A path, or another reaction altogether, may exist. Beside those counts, a second search from 30 new starts, with another learned potential, offered DFT no further path.", "zero_point_terms": "They are harmonic, from the vibrations of 6 atoms at and around the reacting bonds, with all the others held.", "warnings": "The optimiser's points go through the program's interface for dynamics, which can warn of a trajectory's energy whenever the search jumps to an unrelated structure. A real change of electronic state at a given structure shows against its single point, and is then listed as a doubt."}, "known_errors": ["This sort of step hasn't been checked against measurements. Where 17 saddles from the same search were set against experiments, mostly for small molecules on silicon and metals, r²SCAN+rVV10's energy from the gas was off by 0.38 eV on average (70% of their mean size), and too low in 16. In a related check of 14 measured bonds of H, O, Cl and I atoms to metals, r²SCAN+rVV10 overbound by a mean 12% (28% in the four with a halogen), where RPBE erred by 5%.", "In a random 44 steps with a whole barrier, a harder search from another seed moved that by a mean 0.04 eV (3%), and lowered no highest saddle by over 0.05 eV, but in two it found only a barrier 0.3 or 0.5 eV (5 or 48%) higher. Of eight with a partial or stray path, it lowered one by 1.05 eV (75% of those barriers' mean). Of 11 with no barrier, it gave a saddle in one. ", "Energies are electronic ones, extrapolated to no smearing, with no zero-point, thermal or entropy terms and no spin–orbit coupling. They hold for this slab and coverage, and the slab's size wasn't varied for this case."], "doubts": ["Some of these results are doubtful; see the notes after them."], "reacting_bonds": {"mechanism_searched": "One C–F bond parts. The halves were drawn towards open atoms of the surface, but are free to end anywhere, or to part further.", "where_the_product's_search_began": "with only F drawn to Rh", "bonds_to_break": ["F69–C65"], "pairs_that_the_search_drew_together": ["Rh49–F69"]}, "outcome": "No path for this step was found, so the barrier is unknown. The search ended thus: “The search hadn't ended after 204 DFT calculations.” The product is the lowest that a separate search with the potential found, relaxed by DFT.", "values": [{"quantity": "barrier", "definition": "No path was found.", "eV": null}, {"quantity": "adsorption energy", "definition": "The energy of the adsorbed complex less that of the reactants apart. It's negative where the gas binds, before it reacts. Only places near the reacting sites were searched.", "eV": {"r²SCAN+rVV10": -0.37, "rev-vdW-DF2": -0.23, "RPBE": 0.22}, "agreement": "The slab's 2 methods with dispersion agree on the sign, and span 0.14 eV, or 38% of r²SCAN+rVV10's value. RPBE, without dispersion, has the opposite sign to r²SCAN+rVV10.", "zero_point_term_to_add_eV": {"r²SCAN+rVV10": 0.02}}, {"quantity": "reaction energy"}], "notes": ["In rev-vdW-DF2 the atoms' moments differ much from r²SCAN+rVV10's in the surface before the step, the adsorbed complex and the surface after the step.", "In RPBE the atoms' moments differ much from r²SCAN+rVV10's in the surface before the step, the adsorbed complex and the surface after the step."], "states": {"about": "All of these are r²SCAN+rVV10's, unless a key names another method. An atom's number is its place in the cell, and a bonded neighbour is any atom within about 1.3 times the sum of the covalent radii, which at a saddle can be a mere contact. Energies count from the surface before the step, with any arriving gas far away. Stiff vibrations are the harmonic ones above 1300 cm⁻¹, of the atoms around the reacting bonds alone. Atoms' moments are Hirshfeld's. Where a molecule has no bound empty level, its LUMO is a state of its box. A d band's centre is taken from 10 eV below the Fermi level to 5 eV above. The dipole is the whole cell's, and is positive where its positive end is on top.", "in_order": [{"state": "the surface before the step", "is": "a minimum", "bonded_neighbours_Å": {"Rh49": "9 Rh at 2.66 to 2.68"}, "bader_charges_e": {"Rh49": -0.05}, "moments_muB": {"cell": 0.51, "Rh49": -0.46}, "work_function_eV": 5.22, "d_band_centres_from_the_fermi_level_eV": {"Rh49": -1.95}, "cell's_moment_by_method_muB": {"r²SCAN+rVV10": 0.5, "rev-vdW-DF2": 0.0, "RPBE": 0.0}, "dipole_e_Å": 0.01}, {"state": "the arriving gas", "is": "a molecule of CH₃F", "lengths_Å": {"F69–C65": 1.39}, "stiff_vibrations_per_cm": [1481, 1491, 1491, 3025, 3110, 3112], "bonded_neighbours_Å": {"C65": "H67 1.09, H68 1.09, H66 1.09, F69 1.39", "F69": "C65 1.39"}, "bader_charges_e": {"C65": 0.62, "F69": -0.67}, "homo_lumo_gap_eV": {"r²SCAN+rVV10": 8.36}}, {"state": "the adsorbed complex", "is": "a minimum off the path, the lowest that was found with the gas whole, which may lie at another site", "energy_eV": -0.37, "lengths_Å": {"F69–C65": 1.41, "F69–Rh49": 2.49, "H67–Rh54": 2.94}, "stiff_vibrations_per_cm": [1457, 1465, 1470, 3006, 3094, 3130], "bonded_neighbours_Å": {"Rh49": "9 Rh at 2.67 to 2.69", "Rh54": "9 Rh at 2.65 to 2.69", "C65": "H68 1.09, H66 1.09, H67 1.09, F69 1.41", "H67": "C65 1.09", "F69": "C65 1.41"}, "bader_charges_e": {"Rh49": 0.06, "Rh54": -0.06, "C65": 0.55, "H67": 0.03, "F69": -0.68, "sum over the atoms from the gas": -0.02}, "moments_muB": {"cell": 0.57, "Rh49": -0.41, "Rh54": -0.43, "C65": 0.0, "H67": 0.0, "F69": -0.01}, "work_function_eV": 4.63, "dipole_e_Å": 0.33}, {"state": "the surface after the step", "is": "a minimum", "lengths_Å": {"F69–C65": 3.29, "Rh49–F69": 2.25}, "stiff_vibrations_per_cm": [1412, 1416, 2988, 3080, 3102], "bonded_neighbours_Å": {"Rh49": "F69 2.25, 9 Rh at 2.60 to 2.74", "C65": "H67 1.09, H68 1.09, H66 1.09, Rh52 2.07", "F69": "Rh61 2.21, Rh64 2.25, Rh49 2.25"}, "bader_charges_e": {"Rh49": 0.13, "C65": -0.17, "F69": -0.65, "sum over the atoms from the gas": -0.76}, "moments_muB": {"cell": 1.3, "Rh49": -0.33, "C65": 0.01, "F69": -0.03}, "work_function_eV": 5.25, "cell's_moment_by_method_muB": {"r²SCAN+rVV10": 1.3, "rev-vdW-DF2": 0.0, "RPBE": 0.0}, "dipole_e_Å": -0.01, "other_bonds_since_the_reactants": "Rh52–C65, Rh61–F69 and Rh64–F69 formed"}]}, "structures": {"about": "Positions in Å of the reacting groups and the atoms that hold them, with the vacuum along +z. The minima and saddles are r²SCAN+rVV10's. The slab is periodic in its plane, so two bonded atoms may be printed a cell apart.", "the surface before the step": "Rh49 0.00 6.19 12.50; Rh52 1.34 3.87 12.50; Rh61 -2.68 6.19 12.50; Rh64 -1.34 3.87 12.50", "the surface after the step": "Rh49 0.03 6.20 12.51; Rh52 1.36 3.85 12.60; Rh61 -2.71 6.20 12.51; Rh64 -1.34 3.83 12.51; C65 1.43 3.81 14.67; H66 1.43 2.77 15.01; H67 0.54 4.33 15.02; H68 2.34 4.32 15.01; F69 -1.37 5.43 14.09"}, "notes_on_the_results": {"doubts": ["In r²SCAN+rVV10 this slab is slightly lower with weak magnetic moments, which are probably an artefact of the functional."]}, "run_times": ["search for the step's paths with the learned potential PET-MAD and D3(BJ), 2 runs (69 atoms): 1,845 to 6,207 s each on 16 vCPUs (AMD EPYC, Intel Xeon).", "starts for a second search with the learned potential PET-MAD and D3(BJ), 2 runs (69 atoms): 129 to 266 s each on 8 vCPUs (AMD EPYC, Intel Xeon).", "searches for saddles and their ends with a learned potential, and not DFT, 2 runs (69 atoms): 19 to 113 s each on one shared H100.", "r²SCAN+rVV10 relaxation, with the learned potential PET-MAD choosing the steps, 5 runs (64 to 69 atoms): 108 to 1,194 s each on 16 vCPUs (AMD EPYC, AMD EPYC 9755, AMD EPYC 9R45, Intel Xeon).", "r²SCAN+rVV10 single point, with a search for lower electronic states, 5 runs (64 to 69 atoms): 404 to 5,374 s each on 16 vCPUs (AMD EPYC, AMD EPYC 9755, Intel Xeon).", "r²SCAN+rVV10 relaxation of a molecule in the DFT code, with the learned potential PET-MAD choosing the steps (5 atoms): 12 s on 8 vCPUs (AMD EPYC).", "r²SCAN+rVV10 single point of a molecule in the DFT code, with a search for lower electronic states (5 atoms): 22 s on 8 vCPUs (AMD EPYC).", "r²SCAN+rVV10 search for saddles and their ends in the DFT code, with the learned potential PET-MAD choosing the steps, 2 runs (69 atoms): 54,058 to 54,085 s each on 16 vCPUs (AMD EPYC, Intel Xeon).", "search for the lowest product with the learned potential PET-MAD and D3(BJ) (69 atoms): 205 s on 16 vCPUs (Intel Xeon).", "rev-vdW-DF2 single point of a molecule in the DFT code, with a search for lower electronic states (5 atoms): 15 s on 8 vCPUs (AMD EPYC).", "RPBE single point of a molecule in the DFT code, with a search for lower electronic states (5 atoms): 9 s on 8 vCPUs (AMD EPYC).", "rev-vdW-DF2 single point, with a search for lower electronic states, 4 runs (64 to 69 atoms): 299 to 582 s each on 16 vCPUs (AMD EPYC 9755, Intel Xeon, Intel Xeon 6975P-C).", "RPBE single point, with a search for lower electronic states, 4 runs (64 to 69 atoms): 320 to 486 s each on 16 vCPUs (AMD EPYC, AMD EPYC 9755).", "r²SCAN+rVV10 force constants by finite differences in the DFT code, 4 runs (64 to 69 atoms): 1,143 to 4,545 s each on 16 vCPUs (AMD EPYC 9755, Intel Xeon 6975P-C).", "r²SCAN+rVV10 force constants by finite differences in the DFT code (5 atoms): 70 s on 8 vCPUs (AMD EPYC)."]}